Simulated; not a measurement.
{"formula": "Fr2K4Zn2O5", "space_group": "C2/m", "property": "orbital make-up of the electronic states", "method": {"name": "r²SCAN, with Löwdin's projections of the states", "program": "our DFT code", "known_error": "In our tests on 61 crystals, our DFT code and VASP agreed within 0.05 eV on a centre and 1 point on a share nine times in ten, but another choice of orbitals often changes a share by 10 to 60% of itself, and typically moves a centre by 0.1 eV, or by 0.3 for an early metal's d and 0.7 for a metal's p."}, "notes": ["Our DFT code projects the states on free atoms' orbitals, made orthogonal by Löwdin's method, and our own script averages over energy, so counts and shares are approximate.", "A shell's centre is the mean energy of the middle 80% of its filled states, over all its element's atoms, and its marks are the means around their 10% and 90% points. Its count includes its share of the bonds, so a formally empty shell has one too.", "What a shell has below the lowest energy that is counted, as in the 2s bands of N, O and F, is left out, so its count can be short.", "In our tests against measurement (in arXiv:1505.05245 and arXiv:2007.11150), r²SCAN put the d states of Zn and Cd 1.6 to 3.2 eV too high.", "Energies are from the valence-band top, and states are counted down to −12 eV, or −17 for K 3p and Zn 3d. A shell may have gaps between its marks, so its centre is a mean and needn't be a level. Weight in a distant band can pull a mark far out, and the centre too.", "The shares of the highest filled and the lowest empty state are means over any states that are degenerate with them. Those within 0.3 eV can differ, since a flatter band nearby can outweigh that state.", "The values leave out spin–orbit coupling.", "The remaining notes are on the crystal's structure and ground state.", "Nearly all the compounds of Fr from which the hull is built are copies of like elements' compounds, so a missing competing phase is likelier than usual.", "The gap of an oxide of Zn, Cd, In or tetravalent Sn in r²SCAN is often half the real one."], "caution": "Some of these results are doubtful; see the notes after them.", "values": {"filled_shells": {"K 3p": {"electrons_per_atom": 6.0, "centre_eV": -13.06, "lower_mark_eV": -13.3, "upper_mark_eV": -12.8}, "Zn 3d": {"electrons_per_atom": 9.9, "centre_eV": -5.17, "lower_mark_eV": -5.5, "upper_mark_eV": -3.5}, "O 2p": {"electrons_per_atom": 5.4, "centre_eV": -1.22, "lower_mark_eV": -3.7, "upper_mark_eV": -0.3}}, "shares_within_0.3_eV_of_the_valence_band_top_percent": {"O 2p": 82, "Zn 3d": 13, "the rest": 5}, "shares_within_0.3_eV_of_the_conduction_band_bottom_percent": {"O 2p": 10, "Zn 3d": 2, "the rest": 88}, "shares_of_the_highest_filled_state_percent": {"O 2p": 83, "Zn 3d": 13, "the rest": 4}, "shares_of_the_lowest_empty_state_percent": {"O 2p": 6, "Zn 3d": 2, "the rest": 91}}, "structure": {"cell": {"a": 7.025, "b": 11.461, "c": 6.927, "beta": 89.5}, "sites": [["Fr", "4i", 0.3261, 0, 0.2963], ["K", "4g", 0, 0.2315, 0], ["K", "4h", 0, 0.2254, 0.5], ["Zn", "4i", 0.199, 0, 0.806], ["O", "2a", 0, 0, 0], ["O", "8j", 0.2123, 0.3534, 0.2707]], "relaxed_in": "r²SCAN", "starting_structure": "a guess, made by putting other elements into another crystal's structure, with its cell estimated from like compounds, by learned potentials and a fit to DFT's volumes"}, "ground_state": {"method": "r²SCAN", "program": "our DFT code", "energy_above_hull_meV_per_atom": 0, "magnetic_order": "none"}, "notes_on_the_results": {"notes": ["The highest energy at which K 3p holds most of the states is −12.75 eV, and the next band begins 4.50 eV above that.", "The rest of the states lies in shells that aren't named, such as most elements' outer s, or in no orbital, as between the atoms. At the conduction-band bottom it is so large that the named shells are a poor description. Most metals' empty p shells aren't projected on, so their neighbours' counts and shares take in part of that weight."]}, "run_times": {"this_property": ["Our DFT code, r²SCAN single point with density of states (13 atoms, 100 k-points, 800-point k-mesh for the density of states): 58 s on 16 vCPUs (Intel Xeon)."]}}